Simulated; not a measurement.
{"formula": "MgGa8Al2", "space_group": "P-1", "property": "Bader charges", "method": {"name": "r²SCAN, with Bader's analysis of the density", "program": "our DFT code", "known_error": "In our tests on over 100 crystals, our DFT code's and VASP's mean charges of an element differed by 0.01 e in the median, and by about 0.3 e at most, in perchlorates, where our DFT code's match a calculation with all the electrons."}, "notes": ["Sites are numbered by element in the order of the structure's list, and are given only where an element's atoms differ by 0.05 e or more.", "A Bader charge is not an oxidation state: in a salt it's usually smaller, and in an alloy it also counts how the atoms share the space.", "Our own script averages the atoms' charges, and gives any maximum of the density on a bond between two like atoms of a non-metal or metalloid to those atoms.", "Electrons between the atoms, as in an electride, count as an atom's unless the density has a maximum there.", "The remaining notes are on the crystal's structure and ground state.", "The crystal's structure is within 0.1 Å of space group C2/m."], "values": {"mean_charges_e": {"Mg": 1.57, "Ga": -0.34, "Al": 0.59}, "charges_of_unlike_sites_e": {"Ga1": -0.39, "Ga2": -0.24, "Ga3": -0.47, "Ga4": -0.27}, "mean_basin_volumes_Å3": {"Mg": 6.6, "Ga": 19.8, "Al": 14.0}}, "structure": {"cell": {"a": 3.843, "b": 6.864, "c": 7.838, "alpha": 74.5, "beta": 76.21, "gamma": 90.05}, "sites": [["Mg", "1a", 0, 0, 0], ["Ga", "2i", 0.0981, 0.4231, 0.807], ["Ga", "2i", 0.1794, 0.8945, 0.6392], ["Ga", "2i", 0.3498, 0.8228, 0.2993], ["Ga", "2i", 0.45, 0.2963, 0.0997], ["Al", "2i", 0.2785, 0.3765, 0.443]], "relaxed_in": "r²SCAN", "starting_structure": "a calculated one from the Alexandria database"}, "ground_state": {"method": "r²SCAN", "program": "our DFT code", "energy_above_hull_meV_per_atom": 108, "magnetic_order": "none"}, "run_times": {"this_property": ["Our DFT code, r²SCAN single point with Bader charges (11 atoms, 528 k-points): 24 s on 16 vCPUs (AMD EPYC)."]}}